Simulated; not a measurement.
{"formula": "Pb2SnGeS5", "space_group": "Cmc2_1", "property": "Bader charges", "method": {"name": "r²SCAN+rVV10, with Bader's analysis of the density", "program": "our DFT code", "known_error": "In our tests on over 100 crystals, our DFT code's and VASP's mean charges of an element differed by 0.01 e in the median, and by about 0.3 e at most, in perchlorates, where our DFT code's match a calculation with all the electrons."}, "notes": ["Sites are numbered by element in the order of the structure's list, and are given only where an element's atoms differ by 0.05 e or more.", "A Bader charge is not an oxidation state: in a salt it's usually smaller, and in an alloy it also counts how the atoms share the space.", "Our own script averages the atoms' charges, and gives any maximum of the density on a bond between two like atoms of a non-metal or metalloid to those atoms.", "Electrons between the atoms, as in an electride, count as an atom's unless the density has a maximum there.", "The values leave out spin–orbit coupling."], "caution": "The crystal's structure or ground state is in some doubt; see the notes after the results.", "values": {"mean_charges_e": {"Pb": 1.1, "Sn": 1.06, "Ge": 1.32, "S": -0.92}, "charges_of_unlike_sites_e": {"S1": -0.79, "S2": -1.0, "S3": -1.02, "S4": -0.88, "S5": -0.88}, "mean_basin_volumes_Å3": {"Pb": 23.5, "Sn": 23.5, "Ge": 13.4, "S": 27.1}}, "structure": {"cell": {"a": 3.879, "b": 18.011, "c": 12.559}, "sites": [["Pb", "4a", 0, 0.1322, 0], ["Pb", "4a", 0, 0.128, 0.3374], ["Sn", "4a", 0, 0.1942, 0.7076], ["Ge", "4a", 0, 0.4588, 0.0561], ["S", "4a", 0, 0.0069, 0.6507], ["S", "4a", 0, 0.2825, 0.3534], ["S", "4a", 0, 0.3348, 0.6704], ["S", "4a", 0, 0.3397, 0.0186], ["S", "4a", 0, 0.4769, 0.4094]], "relaxed_in": "r²SCAN+rVV10", "starting_structure": "a calculated one from the Alexandria database"}, "ground_state": {"method": "r²SCAN+rVV10", "program": "our DFT code", "energy_above_hull_meV_per_atom": 49, "magnetic_order": "none"}, "notes_on_the_results": {"notes": ["The remaining notes are on the crystal's structure and ground state.", "The ground state's bands, in r²SCAN+rVV10, touch or overlap only slightly, and that functional can close a real gap."]}, "run_times": {"this_property": ["Our DFT code, r²SCAN+rVV10 single point with Bader charges (18 atoms, 240 k-points): 32 s on 16 vCPUs (Intel Xeon)."]}}